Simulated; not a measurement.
{"formula": "C32H28Cu2N4O12", "space_group": "P-1", "property": "Bader charges", "method": {"name": "r²SCAN+rVV10, with Bader's analysis of the density", "program": "our DFT code", "known_error": "In our tests on over 100 crystals, our DFT code's and VASP's mean charges of an element differed by 0.01 e in the median, and by about 0.3 e at most, in perchlorates, where our DFT code's match a calculation with all the electrons."}, "notes": ["Sites are numbered by element in the order of the structure's list, and are given only where an element's atoms differ by 0.05 e or more.", "A Bader charge is not an oxidation state: in a salt it's usually smaller, and in an alloy it also counts how the atoms share the space.", "Our own script averages the atoms' charges, and gives any maximum of the density on a bond between two like atoms of a non-metal or metalloid to those atoms.", "The remaining notes are on the crystal's structure and ground state.", "r²SCAN binds monovalent Cu in oxides too weakly against divalent Cu and the metal, by about 0.1 eV for each Cu atom in our test against measurement. So it makes Cu₂O unstable against CuO and Cu, though the real one is stable.", "Without a U, the gap in r²SCAN+rVV10 of a compound with moments on an open d shell can be several times too narrow.", "r²SCAN+rVV10 can choose the wrong magnetic order, or give one to a crystal that really has none."], "caution": "The crystal's structure or ground state is in some doubt; see the notes after the results.", "structure": {"cell": {"a": 7.268, "b": 10.643, "c": 10.581, "alpha": 96.75, "beta": 103.03, "gamma": 109.28}, "sites": [["N", "2i", 0.0029, 0.1167, 0.451], ["N", "2i", 0.4658, 0.5395, 0.711], ["H", "2i", 0.0473, 0.0537, 0.6915], ["H", "2i", 0.0366, 0.3646, 0.2613], ["H", "2i", 0.0443, 0.956, 0.1054], ["H", "2i", 0.0665, 0.5019, 0.8752], ["H", "2i", 0.1963, 0.0762, 0.3465], ["H", "2i", 0.194, 0.867, 0.4385], ["H", "2i", 0.2392, 0.9954, 0.8202], ["H", "2i", 0.2506, 0.584, 0.5793], ["H", "2i", 0.2882, 0.0175, 0.5666], ["H", "2i", 0.3004, 0.6065, 0.9272], ["H", "2i", 0.3002, 0.492, 0.162], ["H", "2i", 0.3063, 0.1809, 0.1139], ["H", "2i", 0.3324, 0.7944, 0.8372], ["H", "2i", 0.5028, 0.2817, 0.5299], ["Cu", "2i", 0.2619, 0.4047, 0.7733], ["C", "2i", 0.0772, 0.0218, 0.3881], ["C", "2i", 0.0914, 0.2527, 0.4734], ["C", "2i", 0.0962, 0.7249, 0.1423], ["C", "2i", 0.1559, 0.9465, 0.4881], ["C", "2i", 0.1918, 0.3709, 0.2982], ["C", "2i", 0.2026, 0.9686, 0.1221], ["C", "2i", 0.2493, 0.3129, 0.4043], ["C", "2i", 0.2546, 0.855, 0.1373], ["C", "2i", 0.3382, 0.4431, 0.2428], ["C", "2i", 0.3487, 0.0941, 0.1292], ["C", "2i", 0.3961, 0.0055, 0.8341], ["C", "2i", 0.4105, 0.6, 0.6126], ["C", "2i", 0.4484, 0.8924, 0.8449], ["C", "2i", 0.4514, 0.325, 0.4474], ["C", "2i", 0.4569, 0.8666, 0.1543], ["C", "2i", 0.4722, 0.2514, 0.8443], ["O", "2i", 0.0419, 0.3317, 0.5419], ["O", "2i", 0.0551, 0.2637, 0.8223], ["O", "2i", 0.1237, 0.6162, 0.1152], ["O", "2i", 0.1875, 0.5534, 0.8458], ["O", "2i", 0.376, 0.2626, 0.7319], ["O", "2i", 0.4933, 0.326, 0.9507]], "relaxed_in": "r²SCAN+rVV10", "starting_structure": "a measured one from the Crystallography Open Database"}, "values": {"mean_charges_e": {"N": -1.3, "H": 0.17, "Cu": 1.22, "C": 0.4, "O": -1.24}, "charges_of_unlike_sites_e": {"H1": 0.08, "H2": 0.12, "H3": 0.06, "H4": 0.65, "H5": 0.06, "H6": 0.09, "H7": 0.04, "H8": 0.13, "H9": 0.05, "H10": 0.65, "H11": 0.15, "H12": 0.07, "H13": 0.08, "H14": 0.1, "C1": 0.35, "C2": 1.54, "C3": 1.71, "C4": 0.34, "C5": -0.02, "C6": -0.04, "C7": -0.05, "C8": -0.02, "C9": 0.52, "C10": -0.03, "C11": -0.02, "C12": 0.53, "C13": -0.03, "C14": -0.01, "C15": -0.04, "C16": 1.74}, "mean_basin_volumes_Å3": {"N": 11.6, "H": 5.5, "Cu": 10.7, "C": 9.1, "O": 16.0}}, "ground_state": {"method": "r²SCAN+rVV10", "program": "our DFT code", "energy_above_hull_meV_per_atom": 212, "magnetic_order": "ferromagnetic", "kind_of_order_is_decided_in_this_method": false}, "notes_on_the_results": {"notes": ["The basins leave out 4% of the cell, where the density is under 0.001 electrons per bohr³.", "The remaining notes are on the crystal's structure and ground state.", "The magnetic order is undecided, since the lowest states are too close to rank with confidence."]}, "run_times": {"this_property": ["Our DFT code, r²SCAN+rVV10 single point with Bader charges (78 atoms, 60 k-points, spin-polarised): 3.1 min on 16 vCPUs (AMD EPYC)."]}}